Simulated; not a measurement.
{"formula": "MgPt2Al5", "space_group": "Immm", "property": "electric field gradients and quadrupole couplings", "method": {"name": "r²SCAN", "program": "dft", "known_error": "These runs use's own PAW data, which differ from the ground state's."}, "notes": ["The gradients are for atoms at rest. Vzz is the tensor's principal value of largest size. A coupling is the size of eQVzz/h, for the isotope's tabulated quadrupole moment Q (Stone, IAEA, INDC(NDS)-0833, 2021). A site's number counts its element's sites in the structure's order.", "Spin–orbit coupling is left out, which can move the gradients at and beside Pt. In our tests it moved some heavy elements' by next to nothing, and Bi's in Bi₂Se₃ by over half.", "We haven't compared a gradient at Pt with measurement, so the known error doesn't cover it."], "caution": "Some of these results are doubtful; see the notes after them.", "values": {"sites": {"Mg": {"Vzz_1e21_V_per_m2": 2.84, "asymmetry": 0.49, "isotope": "25Mg", "quadrupole_coupling_size_MHz": 13.7, "highest_NQR_line_MHz": 3.93}, "Pt": {"Vzz_1e21_V_per_m2": -21.5, "asymmetry": 0.52, "Vzz_axis": "along b"}, "Al1": {"Vzz_1e21_V_per_m2": -4.1, "asymmetry": 0.34, "isotope": "27Al", "quadrupole_coupling_size_MHz": 14.5, "highest_NQR_line_MHz": 4.27}, "Al2": {"Vzz_1e21_V_per_m2": -1.68, "asymmetry": 0.0, "isotope": "27Al", "quadrupole_coupling_size_MHz": 5.97, "highest_NQR_line_MHz": 1.79}}}, "structure": {"cell": {"a": 3.746, "b": 7.874, "c": 9.282}, "sites": [["Mg", "2a", 0, 0, 0], ["Pt", "4j", 0.5, 0, 0.2357], ["Al", "2d", 0.5, 0, 0.5], ["Al", "8l", 0, 0.1893, 0.3466]], "relaxed_in": "r²SCAN", "starting_structure": "a calculated one from the Alexandria database"}, "ground_state": {"method": "r²SCAN", "program": "dft", "energy_above_hull_meV_per_atom": 89, "magnetic_order": "none"}, "notes_on_the_results": {"notes": ["By Löwdin's projections in the DFT code, Pt's d orbitals hold 9.09 electrons, and dxy + dx²−y² − (dxz + dyz)/2 − dz² is +0.08, with z along the axis of Vzz. These counts move charge from anions to cations, so they compare only between sites with like neighbours, and to about 0.03 electron. A positive imbalance makes Vzz more positive, but uneven p orbitals, which aren't counted, often outweigh it.", "The gradient at Pt is what is left of large parts that cancel.", "At Mg, Al1 and Al2, a coarser mesh of k-points may change the gradient by up to a quarter, or by 0.04 × 10²¹ V/m² where it is small."]}, "run_times": {"this_property": ["r²SCAN single point with electric field gradients (8 atoms, 3,024 k-points): 59 s on 4 vCPUs (Intel Xeon).", "r²SCAN single point with electric field gradients on a coarser k-mesh as a check (8 atoms, 1,536 k-points): 48 s on 4 vCPUs (Intel Xeon).", "r²SCAN single point (8 atoms, 640 k-points): 18 s on 4 vCPUs (AMD EPYC).", "Together these used 8.3 vCPU-minutes."]}}